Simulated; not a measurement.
{"formula": "Y2NiSi3", "space_group": "P6/mmm", "property": "relaxed structure and formation energy", "method": {"name": "r²SCAN", "program": "dft", "known_error": "On alloys and other crystals with few anions or none in our tests, it missed measured formation enthalpies by 0.05 eV per atom and volumes by 1.5% on average. Its competing phases and elements may have used any of our builds. Put on one zero, their energies agreed within 0.13 meV per atom in nine of ten, but about one magnetic run in fifty ended in another state."}, "notes": ["A learned potential took the relaxation's first steps, and DFT finished it. No distortion of lower symmetry was looked for, except any that an order of spins or orbitals brings, so the crystal may be unstable against one.", "The hull is built from a list of measured and predicted phases of these elements, in the same method. Most of those were relaxed by a learned potential and then loosely by DFT, which in a few left the potential's cell as it was.", "In our tests the cohesive energies of 22 transition metals missed by 0.4 eV per atom on average, and a compound carries its elements' errors in proportion.", "The states at the Fermi level are averaged over about 0.1 eV.", "A label such as Y1 counts that element's sites, in the structure's order.", "The formation energy is relative to hcp Y (ferromagnetic in r²SCAN, unlike the real metal; the moments lower that metal by about 40 meV per Y atom), ferromagnetic fcc Ni and diamond Si.", "Our list of phases has no other structure of this formula, so none was compared."], "structure": {"cell": {"a": 7.912, "c": 4.083}, "sites": [["Y", "1a", 0, 0, 0], ["Y", "3f", 0.5, 0, 0], ["Ni", "2d", "1/3", "2/3", 0.5], ["Si", "6m", 0.1716, 0.3432, 0.5]], "relaxed_in": "r²SCAN", "before_relaxation": {"source": "a guess, made by putting other elements into another crystal's structure, and relaxing or resizing it with learned potentials", "space_group": "P6/mmm", "cell": {"a": 7.931, "c": 4.062}, "sites": [["Y", "1a", 0, 0, 0], ["Y", "3f", 0.5, 0, 0], ["Ni", "2d", "1/3", "2/3", 0.5], ["Si", "6m", 0.1716, 0.3432, 0.5]]}}, "values": {"formation_energy_eV_per_atom": -0.901, "energy_above_hull_meV_per_atom": 0, "cohesive_energy_eV_per_atom": 5.38, "band_gap_eV": 0.0, "states_at_fermi_level_per_eV_per_atom": 0.37, "unenhanced_sommerfeld_coefficient_mJ_per_K2_per_mol_of_atoms": 0.88, "density_g_per_cm3": 4.81, "volume_Å3_per_atom": 18.45, "magnetic_order": "none", "dimensions_of_bonding": 3, "is_polar": false, "nearest_neighbours_Å": {"Ni–Si": 2.22, "Y–Si": 3.04}, "neighbours": {"Y1": "12 Si at 3.11 Å", "Y2": "8 Si at 3.04 Å and 4 Ni at 3.06 Å", "Ni": "3 Si at 2.22 Å and 6 Y at 3.06 Å", "Si": "1 Ni at 2.22 Å, 2 Si at 2.35 Å and 6 Y (4 at 3.04 and 2 at 3.11 Å)"}, "shortest_distances_of_other_pairs_Å": {"Y–Y": 3.96}, "lowest_mixture_of_other_formulas": [{"formula": "YNiSi2", "space_group": "Cmcm", "share_of_atoms": 0.667, "formation_energy_eV_per_atom": -0.872, "structure_is_from": "the Materials Project"}, {"formula": "YSi", "space_group": "Cmcm", "share_of_atoms": 0.333, "formation_energy_eV_per_atom": -0.9, "structure_is_from": "the Materials Project"}], "energy_above_that_mixture_meV_per_atom": -20}, "notes_on_the_results": {"notes": ["The relaxed crystal is itself among the listed phases, one built by analogy with a form of Y₂PdSi₃.", "No lower state came from starting with parallel or opposed spins."]}, "run_times": {"relaxation_and_ground_state": ["The learned potential PET-OMat, first guess at the structure, which DFT may not use (12 atoms): 12 s on 4 vCPUs (AMD EPYC).", "r²SCAN single point, 9 runs (12 atoms): from 11 s (225 k-points, light settings) to 26 s (225 k-points, spin-polarised, light settings) on 4 vCPUs (AMD EPYC), summing to 2.6 min.", "r²SCAN single point, 3 runs (24 atoms, spin-polarised, light settings): from 12 s (5×5×5 k-mesh) to 22 s (162 k-points) on 16 vCPUs (AMD EPYC), summing to 47 s.", "r²SCAN relaxation (12 atoms, 225 k-points, 5 steps): 7 s on 16 vCPUs (AMD EPYC).", "r²SCAN single point with band energies (12 atoms, 250 k-points, bands at 120 k-points): 8 s on 16 vCPUs (AMD EPYC).", "Together these used 28 vCPU-minutes."]}}